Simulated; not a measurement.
{"formula": "CsLiY2S4", "space_group": "Cmcm", "property": "effective masses", "method": {"name": "r²SCAN+rVV10 without spin–orbit coupling or phonons, as the bare bands' conductivity masses, averaged over each edge's carriers at 300 K", "program": "The DFT code and BoltzTraP2 26.3.1", "known_error": "In our tests against HSE06 with spin–orbit coupling, r²SCAN's mean masses were 8% off for the electrons of 12 semiconductors and 13% off for the holes of nine, which were mostly too light."}, "notes": ["A carrier's mass is the harmonic mean over directions.", "The distance to the next band is the least at one k-point, among the states within 0.1 eV of the edge.", "Coordinates of k are in the reciprocal axes of the conventional cell.", "The remaining notes are on the crystal's structure and ground state.", "The gap in r²SCAN+rVV10 is typically 20 to 30% too narrow, by our tests."], "structure": {"cell": {"a": 4.051, "b": 13.77, "c": 14.046}, "sites": [["Cs", "4c", 0, 0.1047, 0.25], ["Li", "4c", 0, 0.8243, 0.25], ["Y", "8f", 0, 0.3654, 0.0598], ["S", "4a", 0, 0, 0], ["S", "4c", 0, 0.4102, 0.25], ["S", "8f", 0, 0.2583, 0.6028]], "relaxed_in": "r²SCAN+rVV10", "starting_structure": "a calculated one from the Alexandria database"}, "values": {"electron_mass_mₑ": 0.58, "electron_masses_by_direction_mₑ": {"along a": 0.3, "along b": 0.86, "along c": 1.6}, "electron_density_of_states_mass_mₑ": 0.71, "effective_density_of_conduction_states_at_300_K_per_cm3": 1.5e+19, "conduction_bottom_at": "zone-boundary point k = (0, 1, 0)", "distance_to_the_next_conduction_band_eV": 0.03, "hole_mass_mₑ": 1.5, "hole_masses_by_direction_mₑ": {"along c": 0.9, "along a": 1.7, "along b": 3.4}, "hole_density_of_states_mass_mₑ": 3.0, "effective_density_of_valence_states_at_300_K_per_cm3": 1.3e+20, "valence_top_at": "near k = (0, 1, 0.44)", "distance_to_the_next_valence_band_eV": 0.0}, "ground_state": {"method": "r²SCAN+rVV10", "program": "dft", "energy_above_hull_meV_per_atom": 14, "magnetic_order": "none"}, "run_times": {"this_property": ["r²SCAN+rVV10 single point with band energies, 6 runs (16 atoms, 24 k-points): from 7 s (bands at 40 k-points) to 30 s (bands at 241 k-points) on 16 vCPUs (Intel Xeon), summing to 2.0 min.", "r²SCAN+rVV10 single point with band energies (16 atoms, 24 k-points, bands at 1 k-point): 10 s on 4 vCPUs (Intel Xeon).", "BoltzTraP2, band interpolation and Boltzmann transport (16 atoms, 8 bands, 635 irreducible k-points): 20 s on 4 vCPUs (AMD EPYC).", "Together these used 34 vCPU-minutes."]}}